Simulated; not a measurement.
{"series": "Ions by the loss of F from MF2Br, in the gas", "what_changes": "the central atom, M", "about": "These values are gathered from the members' own records, and the series may have further members that aren't given here. A pair of members is compared in the methods that have both. The methods disagree on it if two put it in opposite orders, each by more than any stated margin, and it's otherwise too close to tell if one is within that margin. Signs are counted likewise. A percentage is null where the mean size is within the margin. Agreement between methods doesn't show that they're right.", "quantities": [{"quantity": "the threshold at 0 K of dissociative attachment, with the electron on what is lost, in eV", "methods_and_checks": ["A threshold is the least energy that an electron has to bring for the parts at rest, with no barrier or resonance calculated, and a negative one means that the step gives out energy. Single points in PySCF, in a triple-zeta basis with diffuse functions (quadruple zeta for CCSD(T)), on ωB97X-D3(BJ) structures, with a shared spin–orbit shift and, unless the value is vertical, zero-point energy. A member may never have been made. Each ion has the lowest form that any start reached. Other isomers weren't searched for, and may lie lower. Thresholds of attachment aren't checked against measurements."], "members": [{"member": "e⁻ + BF2Br → BFBr + F⁻", "ωB97M-V": 3.9, "PBE0-D3(BJ)": 3.77, "r²SCAN-D4": 3.71, "B2GP-PLYP-D3(BJ)": 3.76, "CCSD(T)": 3.83}, {"member": "e⁻ + AlF2Br → AlFBr + F⁻", "ωB97M-V": 3.26, "PBE0-D3(BJ)": 3.08, "r²SCAN-D4": 3.15, "B2GP-PLYP-D3(BJ)": 3.18, "CCSD(T)": 3.31}, {"member": "e⁻ + GaF2Br → GaFBr + F⁻", "ωB97M-V": 1.74, "PBE0-D3(BJ)": 1.72, "r²SCAN-D4": 1.76, "B2GP-PLYP-D3(BJ)": 1.77, "CCSD(T)": 1.9}, {"member": "e⁻ + InF2Br → InFBr + F⁻", "ωB97M-V": 1.09, "PBE0-D3(BJ)": 1.02, "r²SCAN-D4": 1.06, "B2GP-PLYP-D3(BJ)": 1.0, "CCSD(T)": 1.14}, {"member": "e⁻ + CF2Br → CFBr + F⁻", "ωB97M-V": 0.65, "PBE0-D3(BJ)": 0.99, "r²SCAN-D4": 0.98, "B2GP-PLYP-D3(BJ)": 0.7, "CCSD(T)": 0.59}, {"member": "e⁻ + SiF2Br → SiFBr + F⁻", "ωB97M-V": 1.09, "PBE0-D3(BJ)": 1.38, "r²SCAN-D4": 1.57, "B2GP-PLYP-D3(BJ)": 1.26, "CCSD(T)": 1.25}, {"member": "e⁻ + GeF2Br → GeFBr + F⁻", "ωB97M-V": -0.28, "PBE0-D3(BJ)": -0.13, "r²SCAN-D4": 0.01, "B2GP-PLYP-D3(BJ)": -0.24, "CCSD(T)": -0.22}, {"member": "e⁻ + SnF2Br → SnFBr + F⁻", "ωB97M-V": -0.51, "PBE0-D3(BJ)": -0.43, "r²SCAN-D4": -0.28, "B2GP-PLYP-D3(BJ)": -0.63, "CCSD(T)": -0.53}, {"member": "e⁻ + PF2Br → PFBr + F⁻", "ωB97M-V": 1.96, "PBE0-D3(BJ)": 1.84, "r²SCAN-D4": 1.87, "B2GP-PLYP-D3(BJ)": 1.8, "CCSD(T)": 1.9}, {"member": "e⁻ + AsF2Br → AsFBr + F⁻", "ωB97M-V": 1.35, "PBE0-D3(BJ)": 1.33, "r²SCAN-D4": 1.39, "B2GP-PLYP-D3(BJ)": 1.29, "CCSD(T)": 1.39}, {"member": "e⁻ + SbF2Br → SbFBr + F⁻", "ωB97M-V": 1.38, "PBE0-D3(BJ)": 1.38, "r²SCAN-D4": 1.47, "B2GP-PLYP-D3(BJ)": 1.36, "CCSD(T)": 1.48}, {"member": "e⁻ + SF2Br → SFBr + F⁻", "ωB97M-V": -1.27, "PBE0-D3(BJ)": -1.02, "r²SCAN-D4": -0.8, "B2GP-PLYP-D3(BJ)": -1.31, "CCSD(T)": -1.38}], "agreement": {"margin": 0.05, "all methods": {"on_each_member's_sign": {"agree": 11, "disagree": 0, "too_close_to_tell": 1}, "on_each_pair's_order": {"agree": 60, "disagree": 2, "too_close_to_tell": 4}}, "PBE0-D3(BJ) against ωB97M-V": {"on_each_member's_sign": {"agree": 12, "disagree": 0}, "on_each_pair's_order": {"agree": 61, "disagree": 0, "too_close_to_tell": 5}, "mean_difference": 0.0475, "mean_absolute_difference_as_percent_of_the_mean_size": 8.9, "mean_absolute_difference_in_changes_between_members_as_percent_of_their_mean_size": 11.9}, "r²SCAN-D4 against ωB97M-V": {"on_each_member's_sign": {"agree": 11, "disagree": 0, "too_close_to_tell": 1}, "on_each_pair's_order": {"agree": 62, "disagree": 2, "too_close_to_tell": 2}, "mean_difference": 0.128, "mean_absolute_difference_as_percent_of_the_mean_size": 12.8, "mean_absolute_difference_in_changes_between_members_as_percent_of_their_mean_size": 15.8}, "B2GP-PLYP-D3(BJ) against ωB97M-V": {"on_each_member's_sign": {"agree": 12, "disagree": 0}, "on_each_pair's_order": {"agree": 62, "disagree": 0, "too_close_to_tell": 4}, "mean_difference": -0.035, "mean_absolute_difference_as_percent_of_the_mean_size": 5.4, "mean_absolute_difference_in_changes_between_members_as_percent_of_their_mean_size": 6.4}, "CCSD(T) against ωB97M-V": {"on_each_member's_sign": {"agree": 12, "disagree": 0}, "on_each_pair's_order": {"agree": 63, "disagree": 0, "too_close_to_tell": 3}, "mean_difference": 0.025, "mean_absolute_difference_as_percent_of_the_mean_size": 5.1, "mean_absolute_difference_in_changes_between_members_as_percent_of_their_mean_size": 6.2}}}, {"quantity": "the threshold at 0 K of dissociative ionisation, in eV", "methods_and_checks": ["A threshold is the least energy that an electron has to bring for the parts at rest, with no barrier or resonance calculated, and a negative one means that the step gives out energy. Single points in PySCF, in a triple-zeta basis with diffuse functions (quadruple zeta for CCSD(T)), on ωB97X-D3(BJ) structures, with a shared spin–orbit shift and, unless the value is vertical, zero-point energy. A member may never have been made. Each ion has the lowest form that any start reached. Other isomers weren't searched for, and may lie lower. The check that follows covers only the members that are marked as within it. On 16 measured thresholds of dissociative ionisation (of halomethanes, three hydrides and three carbonyls), ωB97M-V is off by a mean of 0.25 eV (2.1%), which passes the limit of 3% that was set beforehand, as do its trends."], "members": [{"member": "e⁻ + BF2Br → BFBr⁺ + F + 2 e⁻", "ωB97M-V": 14.81, "PBE0-D3(BJ)": 14.79, "r²SCAN-D4": 14.85, "B2GP-PLYP-D3(BJ)": 14.78, "CCSD(T)": 14.86}, {"member": "e⁻ + AlF2Br → AlFBr⁺ + F + 2 e⁻", "ωB97M-V": 14.54, "PBE0-D3(BJ)": 14.45, "r²SCAN-D4": 14.61, "B2GP-PLYP-D3(BJ)": 14.55, "CCSD(T)": 14.66}, {"member": "e⁻ + GaF2Br → GaFBr⁺ + F + 2 e⁻", "ωB97M-V": 13.51, "PBE0-D3(BJ)": 13.41, "r²SCAN-D4": 13.6, "B2GP-PLYP-D3(BJ)": 13.52, "CCSD(T)": 13.64}, {"member": "e⁻ + InF2Br → InFBr⁺ + F + 2 e⁻", "ωB97M-V": 12.73, "PBE0-D3(BJ)": 12.59, "r²SCAN-D4": 12.78, "B2GP-PLYP-D3(BJ)": 12.69, "CCSD(T)": 12.81}, {"member": "e⁻ + CF2Br → CFBr⁺ + F + 2 e⁻", "ωB97M-V": 13.83, "PBE0-D3(BJ)": 13.85, "r²SCAN-D4": 13.86, "B2GP-PLYP-D3(BJ)": 13.76, "CCSD(T)": 13.8}, {"member": "e⁻ + SiF2Br → SiFBr⁺ + F + 2 e⁻", "ωB97M-V": 14.3, "PBE0-D3(BJ)": 14.32, "r²SCAN-D4": 14.45, "B2GP-PLYP-D3(BJ)": 14.36, "CCSD(T)": 14.47}, {"member": "e⁻ + GeF2Br → GeFBr⁺ + F + 2 e⁻", "ωB97M-V": 13.41, "PBE0-D3(BJ)": 13.36, "r²SCAN-D4": 13.54, "B2GP-PLYP-D3(BJ)": 13.43, "CCSD(T)": 13.52}, {"member": "e⁻ + SnF2Br → SnFBr⁺ + F + 2 e⁻", "ωB97M-V": 12.92, "PBE0-D3(BJ)": 12.8, "r²SCAN-D4": 12.99, "B2GP-PLYP-D3(BJ)": 12.85, "CCSD(T)": 12.98}, {"member": "e⁻ + PF2Br → PFBr⁺ + F + 2 e⁻", "ωB97M-V": 13.8, "PBE0-D3(BJ)": 13.78, "r²SCAN-D4": 13.86, "B2GP-PLYP-D3(BJ)": 13.75, "CCSD(T)": 13.82}, {"member": "e⁻ + AsF2Br → AsFBr⁺ + F + 2 e⁻", "ωB97M-V": 13.34, "PBE0-D3(BJ)": 13.27, "r²SCAN-D4": 13.39, "B2GP-PLYP-D3(BJ)": 13.28, "CCSD(T)": 13.37}, {"member": "e⁻ + SbF2Br → SbFBr⁺ + F + 2 e⁻", "ωB97M-V": 13.07, "PBE0-D3(BJ)": 12.95, "r²SCAN-D4": 13.11, "B2GP-PLYP-D3(BJ)": 13.0, "CCSD(T)": 13.1}, {"member": "e⁻ + SF2Br → SFBr⁺ + F + 2 e⁻", "ωB97M-V": 11.55, "PBE0-D3(BJ)": 11.56, "r²SCAN-D4": 11.73, "B2GP-PLYP-D3(BJ)": 11.47, "CCSD(T)": 11.49}], "agreement": {"margin": 0.05, "all methods": {"on_each_member's_sign": {"agree": 12, "disagree": 0}, "on_each_pair's_order": {"agree": 64, "disagree": 0, "too_close_to_tell": 2}}, "PBE0-D3(BJ) against ωB97M-V": {"on_each_member's_sign": {"agree": 12, "disagree": 0}, "on_each_pair's_order": {"agree": 64, "disagree": 0, "too_close_to_tell": 2}, "mean_difference": -0.0567, "mean_absolute_difference_as_percent_of_the_mean_size": 0.5, "mean_absolute_difference_in_changes_between_members_as_percent_of_their_mean_size": 6.8}, "r²SCAN-D4 against ωB97M-V": {"on_each_member's_sign": {"agree": 12, "disagree": 0}, "on_each_pair's_order": {"agree": 65, "disagree": 0, "too_close_to_tell": 1}, "mean_difference": 0.08, "mean_absolute_difference_as_percent_of_the_mean_size": 0.6, "mean_absolute_difference_in_changes_between_members_as_percent_of_their_mean_size": 5.3}, "B2GP-PLYP-D3(BJ) against ωB97M-V": {"on_each_member's_sign": {"agree": 12, "disagree": 0}, "on_each_pair's_order": {"agree": 65, "disagree": 0, "too_close_to_tell": 1}, "mean_difference": -0.0308, "mean_absolute_difference_as_percent_of_the_mean_size": 0.4, "mean_absolute_difference_in_changes_between_members_as_percent_of_their_mean_size": 5.1}, "CCSD(T) against ωB97M-V": {"on_each_member's_sign": {"agree": 12, "disagree": 0}, "on_each_pair's_order": {"agree": 65, "disagree": 0, "too_close_to_tell": 1}, "mean_difference": 0.0592, "mean_absolute_difference_as_percent_of_the_mean_size": 0.6, "mean_absolute_difference_in_changes_between_members_as_percent_of_their_mean_size": 7.8}}}, {"quantity": "the threshold at 0 K of dissociative attachment, with the electron on what remains, in eV", "methods_and_checks": ["A threshold is the least energy that an electron has to bring for the parts at rest, with no barrier or resonance calculated, and a negative one means that the step gives out energy. Single points in PySCF, in a triple-zeta basis with diffuse functions (quadruple zeta for CCSD(T)), on ωB97X-D3(BJ) structures, with a shared spin–orbit shift and, unless the value is vertical, zero-point energy. A member may never have been made. Each ion has the lowest form that any start reached. Other isomers weren't searched for, and may lie lower. Thresholds of attachment aren't checked against measurements."], "members": [{"member": "e⁻ + BF2Br → BFBr⁻ + F", "ωB97M-V": 5.48, "PBE0-D3(BJ)": 5.55, "r²SCAN-D4": 5.62, "B2GP-PLYP-D3(BJ)": 5.57, "CCSD(T)": 5.46}, {"member": "e⁻ + AlF2Br → AlFBr⁻ + F", "ωB97M-V": 4.21, "PBE0-D3(BJ)": 4.12, "r²SCAN-D4": 4.38, "B2GP-PLYP-D3(BJ)": 4.34, "CCSD(T)": 4.35}, {"member": "e⁻ + GaF2Br → GaFBr⁻ + F", "ωB97M-V": 2.0, "PBE0-D3(BJ)": 2.0, "r²SCAN-D4": 2.13, "B2GP-PLYP-D3(BJ)": 2.14, "CCSD(T)": 2.17}, {"member": "e⁻ + InF2Br → InFBr⁻ + F", "ωB97M-V": 1.18, "PBE0-D3(BJ)": 1.09, "r²SCAN-D4": 1.22, "B2GP-PLYP-D3(BJ)": 1.07, "CCSD(T)": 1.18}, {"member": "e⁻ + CF2Br → CFBr⁻ + F", "ωB97M-V": 2.73, "PBE0-D3(BJ)": 2.8, "r²SCAN-D4": 2.78, "B2GP-PLYP-D3(BJ)": 2.7, "CCSD(T)": 2.67}, {"member": "e⁻ + SiF2Br → SiFBr⁻ + F", "ωB97M-V": 3.59, "PBE0-D3(BJ)": 3.54, "r²SCAN-D4": 3.76, "B2GP-PLYP-D3(BJ)": 3.7, "CCSD(T)": 3.68}, {"member": "e⁻ + GeF2Br → GeFBr⁻ + F", "ωB97M-V": 1.84, "PBE0-D3(BJ)": 1.81, "r²SCAN-D4": 1.97, "B2GP-PLYP-D3(BJ)": 1.9, "CCSD(T)": 1.89}, {"member": "e⁻ + SnF2Br → SnFBr⁻ + F", "ωB97M-V": 1.4, "PBE0-D3(BJ)": 1.34, "r²SCAN-D4": 1.52, "B2GP-PLYP-D3(BJ)": 1.34, "CCSD(T)": 1.39}, {"member": "e⁻ + PF2Br → PFBr⁻ + F", "ωB97M-V": 3.94, "PBE0-D3(BJ)": 3.85, "r²SCAN-D4": 4.01, "B2GP-PLYP-D3(BJ)": 3.9, "CCSD(T)": 3.88}, {"member": "e⁻ + AsF2Br → AsFBr⁻ + F", "note": "The methods disagree on the spin of AsFBr⁻: the triplet is lower in r²SCAN-D4, by up to 0.04 eV. The relaxed AsFBr⁻ is taken as the singlet in every method.", "ωB97M-V": 3.11, "PBE0-D3(BJ)": 3.09, "r²SCAN-D4": 3.27, "B2GP-PLYP-D3(BJ)": 3.15, "CCSD(T)": 3.14}, {"member": "e⁻ + SbF2Br → SbFBr⁻ + F", "note": "The methods disagree on the spin of SbFBr⁻: the triplet is lower in PBE0-D3(BJ) and r²SCAN-D4, by up to 0.08 eV. The relaxed SbFBr⁻ is taken as the singlet in every method.", "ωB97M-V": 2.99, "PBE0-D3(BJ)": 2.97, "r²SCAN-D4": 3.19, "B2GP-PLYP-D3(BJ)": 3.06, "CCSD(T)": 3.09}, {"member": "e⁻ + SF2Br → SFBr⁻ + F", "ωB97M-V": 0.21, "PBE0-D3(BJ)": 0.22, "r²SCAN-D4": 0.37, "B2GP-PLYP-D3(BJ)": 0.07, "CCSD(T)": 0.07}], "agreement": {"margin": 0.05, "all methods": {"on_each_member's_sign": {"agree": 12, "disagree": 0}, "on_each_pair's_order": {"agree": 65, "disagree": 0, "too_close_to_tell": 1}}, "PBE0-D3(BJ) against ωB97M-V": {"on_each_member's_sign": {"agree": 12, "disagree": 0}, "on_each_pair's_order": {"agree": 66, "disagree": 0}, "mean_difference": -0.025, "mean_absolute_difference_as_percent_of_the_mean_size": 1.8, "mean_absolute_difference_in_changes_between_members_as_percent_of_their_mean_size": 3.7}, "r²SCAN-D4 against ωB97M-V": {"on_each_member's_sign": {"agree": 12, "disagree": 0}, "on_each_pair's_order": {"agree": 66, "disagree": 0}, "mean_difference": 0.128, "mean_absolute_difference_as_percent_of_the_mean_size": 4.7, "mean_absolute_difference_in_changes_between_members_as_percent_of_their_mean_size": 3.3}, "B2GP-PLYP-D3(BJ) against ωB97M-V": {"on_each_member's_sign": {"agree": 12, "disagree": 0}, "on_each_pair's_order": {"agree": 66, "disagree": 0}, "mean_difference": 0.0217, "mean_absolute_difference_as_percent_of_the_mean_size": 3.1, "mean_absolute_difference_in_changes_between_members_as_percent_of_their_mean_size": 6.4}, "CCSD(T) against ωB97M-V": {"on_each_member's_sign": {"agree": 12, "disagree": 0}, "on_each_pair's_order": {"agree": 65, "disagree": 0, "too_close_to_tell": 1}, "mean_difference": 0.0242, "mean_absolute_difference_as_percent_of_the_mean_size": 2.7, "mean_absolute_difference_in_changes_between_members_as_percent_of_their_mean_size": 6.1}}}]}